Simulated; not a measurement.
{"formula": "La4In3Sn", "space_group": "I4/mmm", "property": "Bader charges", "method": {"name": "r²SCAN, with Bader's analysis of the density", "program": "our DFT code", "known_error": "In our tests on over 100 crystals, our DFT code's and VASP's mean charges of an element differed by 0.01 e in the median, and by about 0.3 e at most, in perchlorates, where our DFT code's match a calculation with all the electrons."}, "notes": ["Sites are numbered by element in the order of the structure's list, and are given only where an element's atoms differ by 0.05 e or more.", "A Bader charge is not an oxidation state: in a salt it's usually smaller, and in an alloy it also counts how the atoms share the space.", "Our own script averages the atoms' charges, and gives any maximum of the density on a bond between two like atoms of a non-metal or metalloid to those atoms.", "Electrons between the atoms, as in an electride, count as an atom's unless the density has a maximum there.", "The values leave out spin–orbit coupling."], "caution": "The crystal's structure or ground state is in some doubt; see the notes after the results.", "values": {"mean_charges_e": {"La": 1.2, "In": -1.13, "Sn": -1.44}, "charges_of_unlike_sites_e": {"In1": -1.06, "In2": -1.16}, "mean_basin_volumes_Å3": {"La": 26.2, "In": 34.9, "Sn": 38.1}}, "structure": {"cell": {"a": 5.645, "c": 15.541}, "sites": [["La", "8g", 0, 0.5, 0.1247], ["In", "2a", 0, 0, 0], ["In", "4e", 0, 0, 0.2465], ["Sn", "2b", 0, 0, 0.5]], "relaxed_in": "r²SCAN", "starting_structure": "a calculated one from the Alexandria database"}, "ground_state": {"method": "r²SCAN", "program": "our DFT code", "energy_above_hull_meV_per_atom": 72, "magnetic_order": "none"}, "notes_on_the_results": {"notes": ["The remaining notes are on the crystal's structure and ground state.", "Another structure of this formula, one built by analogy with a form of La₄Pb₃Sn, in space group Pmm2, lies 56 meV per atom below the crystal."]}, "run_times": {"this_property": ["Our DFT code, r²SCAN single point with Bader charges (8 atoms, 392 k-points): 22 s on 4 vCPUs (AMD EPYC)."]}}